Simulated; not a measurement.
{"formula": "MgPtZn", "space_group": "Imma", "property": "optical response and colour of a metal", "method": {"name": "r²SCAN", "program": "dft", "known_error": "In our tests on 21 metals, its reflectance near 633 nm missed the measured one by 4 percentage points in the median, but by 19 to 28 in copper, TiN and AuAl₂, and in an earlier test by 38 in VN."}, "notes": ["The spectrum is that of independent particles, without local fields or spin–orbit coupling. The free electrons' damping isn't calculated, but taken as 0.1 eV. The transitions between bands are smeared by 0.1 eV, and their lifetimes, which would smooth peaks and dips, are left out.", "The lowest plasmon is taken as the first energy at which ε₁ rises through zero with an ε₂ under 2, or under 5 if that zero is sharp. The strongest peak of energy loss can lie far higher. Over 8 eV ε₁ often grazes zero, so the plasmon can be many eV wide, and another zero could have counted. Its energy hasn't been tested against measurement."], "caution": "The crystal's structure or ground state is in some doubt; see the notes after the results.", "values": {"unscreened_plasma_energy_of_free_electrons_eV": 5.96, "least_unscreened_plasma_energy_over_polarisations_eV": 4.24, "polarisation_of_plasmon_and_onset": "along c", "lowest_plasmon_eV": 12.07, "interband_onset_eV": null, "reflectance_percent": {"450 nm": 52, "550 nm": 61, "633 nm": 66, "650 nm": 66}, "permittivity_at_633_nm": {"ε1": -8.7, "ε2": 11}, "interband_ε2": {"0.5 eV": 52, "0.75 eV": 51, "1 eV": 33, "1.25 eV": 19, "1.5 eV": 13, "2 eV": 10, "3 eV": 7.1, "5 eV": 6.9}, "plasmonic_quality_−ε1/ε2_at_633_nm": 0.78, "colour_CIELAB": {"L*": 83, "a*": 0, "b*": 9, "C*": 9}, "sunlight_absorbed_by_an_opaque_piece_percent": 34, "daylight_through_a_10_nm_film_percent": 35, "width_of_hyperbolic_range_eV": 0.0, "absorption_of_a_small_sphere_in_water_um2_per_um3": {"400 to 700 nm": 25, "700 to 1350 nm": 4.8}, "mean_interband_ε2_from_800_to_2500_nm": 33}, "structure": {"cell": {"a": 4.965, "b": 5.516, "c": 7.039}, "sites": [["Mg", "4e", 0, 0.25, 0.6345], ["Pt", "4a", 0, 0, 0], ["Zn", "4c", 0.25, 0.25, 0.25]], "relaxed_in": "r²SCAN", "starting_structure": "a guess, made by putting other elements into another crystal's structure, and relaxing or resizing it with learned potentials"}, "ground_state": {"method": "r²SCAN", "program": "dft", "energy_above_hull_meV_per_atom": 0, "magnetic_order": "none"}, "notes_on_the_results": {"notes": ["A reflectance is a flat surface's at normal incidence, and the colour is that of its mirror reflection in daylight. They and ε are means over polarisations. The film is free-standing, and the sunlight is AM1.5G. The sphere is far smaller than the wavelength, and a value for a range is a mean over photon energy.", "The crystal is so anisotropic that the film is calculated from the whole tensor of ε, and not from its mean. The film's value is the daylight that passes through flat grains which are much wider than the wavelength, averaged over all their orientations, for unpolarised light that falls face on. A single crystal 10 nm thick would pass 31 to 39%, depending on its orientation. A film whose grains are far smaller than its thickness would pass 36%, by Bruggeman's effective medium. We haven't tested either model of the grains against a measured film, and grains of a size between them can give a value outside both.", "The free electrons' plasma energy is 5.96 eV (6.1 along a, 4.2 along b and 7.2 along c). The plasmon is given for light polarised along c, where the crystal conducts best. That polarisation's ε₁ first rises through zero at 3.28 eV, but with an ε₂ of 5.5 that is too damped to count as a plasmon. The lowest zero that is sharp, or has little loss, is the plasmon at 12.07 eV.", "Up to 8 eV, the mean ε₂ of the transitions between bands has a local peak of 9.4 at 3.8 eV. For light polarised along c, the ε₂ of the transitions between bands is already over 1 at 0.3 eV, the lowest energy that is looked at, so no onset is given. A clear window, in which it stays under 1 just above the plasmon, is looked for only where the plasmon lies under 5 eV.", "At 633 nm, by axis, ε is −12 + 12i along a, 3.4 + 14i along b and −18 + 7.5i along c. Depending on the polarisation, it reflects 70% along a, 44% along b and 84% along c, a contrast of 40 points.", "Between 0.5 and 5 eV, a small sphere of it in water absorbs with its most prominent peak at 2.92 eV, where its cross-section for each volume is 45 μm² per μm³ and ε is −3.5 + 4.2i for the polarisation that absorbs most. By 5 eV that cross-section has risen further, to 80. The sphere's plasmon needs ε₁ near −3.5 and a small ε₂.", "From 1.37 eV to 4.33 eV, ε₁ is negative for one polarisation and positive for another, and that is the widest of several such stretches. But to count as hyperbolic it has to be larger in size than ε₂ in both, and no such range is 0.05 eV wide. Within that stretch it comes nearest at 3.09 eV, where ε is −1.2 + 8.5i along a, 3.6 + 9.0i along b and −1.8 + 4.4i along c.", "The remaining notes are on the crystal's structure and ground state.", "Learned potentials relaxed some other structures of this formula and put them higher, and DFT didn't calculate them, so one may still be lower."]}, "run_times": {"this_property": ["r²SCAN single point with independent-particle optics (6 atoms, 576 k-points, 288-point k-mesh for the optics, 82 bands, k·p interpolation between the k-points): 55 s on 4 vCPUs (AMD EPYC)."]}}